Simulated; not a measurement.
{"formula": "Cr5As", "space_group": "C2/m", "property": "magnetic ground state among collinear orders", "method": {"name": "r²SCAN", "program": "dft", "known_error": "On metals of V to Ni other than oxides and halides in our tests, it told rightly whether a magnet has a net moment or is an antiferromagnet in 82 of 96, made strong magnets' net moments 14% too large on average, and gave moments to 13 of 22 that have no magnetic order. Its competing phases and elements may have used any of our builds. Put on one zero, their energies agreed within 0.13 meV per atom in nine of ten, but about one magnetic run in fifty ended in another state."}, "notes": ["The moments are spins alone, and a site's is that within a sphere whose radius is about 0.4 of its atom's shortest bond.", "A label such as Cr1 counts that element's sites, in the structure's order.", "r²SCAN puts the magnetic metals Cr, Fe and Co too low in energy beside many of their compounds, so one that has been made can seem unstable, most of all where that element is among its competing phases.", "Plain r²SCAN's moments in the antiferromagnetic metals that we tested were about right where the measured ones are large, but 1 to 2 μB too high where those are about 2 μB or less. Plain r²SCAN also gives moments, small or large, to many metals that have no magnetic order.", "r²SCAN's large moments on Cr made several metals' volumes over 5% too large in our tests."], "caution": "Some of these results are doubtful; see the notes after them.", "structure": {"cell": {"a": 9.205, "b": 3.349, "c": 5.793, "beta": 108.48}, "sites": [["Cr", "2a", 0, 0, 0], ["Cr", "4i", 0.3317, 0, 0.666], ["Cr", "4i", 0.3323, 0, 0.1657], ["As", "2c", 0, 0, 0.5]], "relaxed_in": "r²SCAN", "starting_structure": "a calculated one from the Alexandria database"}, "values": {"magnetic_order": "antiferromagnetic", "kind_of_order_is_decided_in_this_method": true, "net_moment_μB_per_formula_unit": 0.0, "site_moments_μB": {"Cr1": [3.06, -3.06], "Cr2": [3.02, -3.02], "Cr3": [2.95, -2.95], "As": [0.12, -0.12]}, "list_of_orders": [{"order": "the ground state's order (spins opposed in all of the Cr2–Cr2 pairs at 2.63 Å, all of the Cr3–Cr3 pairs at 2.63 Å, all of the Cr2–Cr3 pairs at 2.64 Å and all of the Cr1–Cr2 pairs at 2.65 Å)", "energy_meV_per_magnetic_atom": -293}, {"order": "spins opposed in none of the Cr2–Cr2 pairs at 2.63 Å, none of the Cr3–Cr3 pairs at 2.63 Å, all of the Cr2–Cr3 pairs at 2.64 Å and none of the Cr1–Cr2 pairs at 2.65 Å", "energy_meV_per_magnetic_atom": 0}, {"order": "spins opposed in none of the Cr2–Cr2 pairs at 2.63 Å, none of the Cr3–Cr3 pairs at 2.63 Å, all of the Cr2–Cr3 pairs at 2.64 Å and all of the Cr1–Cr2 pairs at 2.65 Å", "energy_meV_per_magnetic_atom": 70}]}, "ground_state": {"method": "r²SCAN", "program": "dft", "energy_above_hull_meV_per_atom": 170}, "notes_on_the_results": {"notes": ["By their coarse meshes of k-points, the list's energies can be several meV off.", "Spins are opposed in all of the Cr2–Cr2 pairs at 2.63 Å and in all of the Cr3–Cr3 pairs at 2.63 Å. The spins form alternating (010) layers, 1.7 Å apart.", "This is the lowest state found from 47 collinear starts. The list's distances and energies, per Cr, are from rougher runs with fewer k-points, on one structure close to the final one. With the two compared states relaxed and with the full k-points, this state lies 252 meV per Cr below the state without moments. The list leaves out further states, from +86 up."]}}